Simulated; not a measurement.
{"formula": "Mg7Pd", "space_group": "R-3m", "property": "electric field gradients and quadrupole couplings", "method": {"name": "r²SCAN", "program": "our DFT code", "known_error": "In our tests on 74 crystals, 83 quadrupole couplings of various elements lay typically 10% from the measured ones, and within 25% four times in five, though small ones can be far off."}, "notes": ["The gradients are for atoms at rest. Vzz is the tensor's principal value of largest size. A coupling is the size of eQVzz/h, for the isotope's tabulated quadrupole moment Q (Stone, IAEA, INDC(NDS)-0833, 2021). A site's number counts its element's sites in the structure's order.", "The gradient at Pd is what is left of large parts that cancel. In our repeats of gradients over 0.3 × 10²¹ V/m² that passed our other checks, our DFT code's and VASP's sizes differed by over a quarter at 3 of 36 sites of Pd and 12 of 55 of Pt."], "caution": "Some of these results are doubtful; see the notes after them.", "structure": {"cell": {"a": 4.845, "c": 23.675}, "sites": [["Mg", "3a", 0, 0, 0], ["Mg", "6c", 0, 0, 0.1308], ["Mg", "6c", 0, 0, 0.2518], ["Mg", "6c", 0, 0, 0.3835], ["Pd", "3b", 0, 0, 0.5]], "relaxed_in": "r²SCAN", "starting_structure": "a calculated one from the Alexandria database"}, "values": {"sites": {"Mg1": {"Vzz_1e21_V_per_m2": -0.35, "asymmetry": 0.0, "Vzz_axis": "along c (towards a neighbouring Mg)", "isotope": "25Mg", "quadrupole_coupling_size_MHz": 1.69, "highest_NQR_line_MHz": 0.507}, "Mg2": {"Vzz_1e21_V_per_m2": 0.53, "asymmetry": 0.0, "Vzz_axis": "along c (towards a neighbouring Mg)", "isotope": "25Mg", "quadrupole_coupling_size_MHz": 2.57, "highest_NQR_line_MHz": 0.771}, "Mg3": {"Vzz_1e21_V_per_m2": 0.05, "asymmetry": 0.0, "Vzz_axis": "along c (towards a neighbouring Mg)", "isotope": "25Mg", "quadrupole_coupling_size_MHz": 0.251, "highest_NQR_line_MHz": 0.075}, "Mg4": {"Vzz_1e21_V_per_m2": -0.5, "asymmetry": 0.0, "Vzz_axis": "along c (towards a neighbouring Pd)", "isotope": "25Mg", "quadrupole_coupling_size_MHz": 2.43, "highest_NQR_line_MHz": 0.728}, "Pd": {"Vzz_1e21_V_per_m2": 1.89, "asymmetry": 0.0, "isotope": "105Pd", "quadrupole_coupling_size_MHz": 30.2, "highest_NQR_line_MHz": 9.06}}}, "ground_state": {"method": "r²SCAN", "program": "our DFT code", "energy_above_hull_meV_per_atom": 58, "magnetic_order": "none"}, "notes_on_the_results": {"notes": ["At Mg1, a coarser mesh of k-points changes the gradient by 6%.", "At Mg3, a coarser mesh of k-points changes the gradient by 22%.", "At Pd, a coarser mesh of k-points may change the gradient by up to a quarter, or by 0.04 × 10²¹ V/m² where it is small."]}, "run_times": {"this_property": ["Our DFT code, r²SCAN single point with electric field gradients, 2 runs (8 atoms): 7 s (1,323 k-points) and 11 s (2,916 k-points) on 16 vCPUs (AMD EPYC)."]}}